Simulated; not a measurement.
{"formula": "Mg3Sn4", "space_group": "R-3m", "property": "optical response and colour of a metal", "method": {"name": "r²SCAN", "program": "dft", "known_error": "In our tests on 21 metals, its reflectance near 633 nm missed the measured one by 4 percentage points in the median, but by 19 to 28 in copper, TiN and AuAl₂, and in an earlier test by 38 in VN."}, "notes": ["The spectrum is that of independent particles, without local fields or spin–orbit coupling. The free electrons' damping isn't calculated, but taken as 0.1 eV. The transitions between bands are smeared by 0.1 eV, and their lifetimes, which would smooth peaks and dips, are left out.", "A reflectance is a flat surface's at normal incidence, and the colour is that of its mirror reflection in daylight. They and ε are means over polarisations. The film is free-standing and has that mean ε, and the sunlight is AM1.5G. The sphere is far smaller than the wavelength, and a value for a range is a mean over photon energy. The dip is the lowest clear local minimum from 390 to 750 nm, and its place is only rough.", "The lowest plasmon is taken as the first energy at which ε₁ rises through zero with an ε₂ under 2, or under 5 if that zero is sharp. The strongest peak of energy loss can lie far higher. Over 8 eV ε₁ often grazes zero, so the plasmon can be many eV wide, and another zero could have counted. Its energy hasn't been tested against measurement.", "The remaining notes are on the crystal's structure and ground state.", "r²SCAN puts grey tin, the reference for Sn, about 0.1 eV per atom too far below white tin, the metal (against the real difference in Mehl et al., arXiv:2010.07168). So a metal's formation energy can be about 0.1 eV too high for each Sn atom, as our fit to measured intermetallics also finds, with a wide scatter. That changes its energy above the hull only where elemental Sn is a competing phase."], "values": {"unscreened_plasma_energy_of_free_electrons_eV": 9.15, "least_unscreened_plasma_energy_over_polarisations_eV": 8.97, "polarisation_of_plasmon_and_onset": "none, as they are those of the mean ε", "lowest_plasmon_eV": 13.23, "interband_onset_eV": null, "reflectance_percent": {"450 nm": 54, "550 nm": 84, "633 nm": 91, "650 nm": 92}, "permittivity_at_633_nm": {"ε1": -21, "ε2": 4.9}, "dip_in_reflectance": {"wavelength_nm": 420, "reflectance_percent": 47}, "interband_ε2": {"0.5 eV": 74, "0.75 eV": 25, "1 eV": 15, "1.25 eV": 7.9, "1.5 eV": 4.8, "2 eV": 3.8, "3 eV": 10, "5 eV": 2.8}, "plasmonic_quality_−ε1/ε2_at_633_nm": 4.3, "colour_CIELAB": {"L*": 93, "a*": -3, "b*": 22, "C*": 23}, "sunlight_absorbed_by_an_opaque_piece_percent": 14, "daylight_through_a_10_nm_film_percent": 41, "width_of_hyperbolic_range_eV": 0.0, "absorption_of_a_small_sphere_in_water_um2_per_um3": {"400 to 700 nm": 20, "700 to 1350 nm": 0.64}, "mean_interband_ε2_from_800_to_2500_nm": 19}, "structure": {"cell": {"a": 5.028, "c": 24.267}, "sites": [["Mg", "3a", 0, 0, 0], ["Mg", "6c", 0, 0, 0.2526], ["Sn", "6c", 0, 0, 0.1296], ["Sn", "6c", 0, 0, 0.3803]], "relaxed_in": "r²SCAN", "starting_structure": "a calculated one from the Alexandria database"}, "ground_state": {"method": "r²SCAN", "program": "dft", "energy_above_hull_meV_per_atom": 153, "magnetic_order": "none"}, "notes_on_the_results": {"notes": ["The free electrons' plasma energy is 9.15 eV (9.2 across c and 9.0 along c). With the transitions between bands, the lowest plasmon lies at 13.23 eV, where the mean ε₁ rises through zero and ε₂, with the free electrons' part, is 0.13.", "Up to 8 eV, the mean ε₂ of the transitions between bands has a local peak of 16 at 3.3 eV. It is already over 1 at 0.3 eV, the lowest energy that is looked at, so no onset is given. A clear window, in which it stays under 1 just above the plasmon, is looked for only where the plasmon lies under 5 eV.", "Between 0.5 and 5 eV, a small sphere of it in water absorbs with its most prominent peak at 2.72 eV, where its cross-section for each volume is 42 μm² per μm³ and ε is −4.3 + 6.4i for the polarisation that absorbs most. By 5 eV that cross-section has risen further, to 83. The sphere's plasmon needs ε₁ near −3.5 and a small ε₂."]}, "run_times": {"this_property": ["r²SCAN single point with independent-particle optics (7 atoms, 392 k-points, 95 bands, k·p interpolation between the k-points): 70 s on 4 vCPUs (AMD EPYC)."]}}